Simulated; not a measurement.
{"property": "capture of carriers at a defect's level", "host": "α-quartz SiO₂", "formula": "SiO2", "space_group": "P3_221", "defect": "C on a site of O next to S on a site of O", "symbol": "C_O–S_O", "level": "(+2/+1)", "method": "Every value is calculated by DFT, and not measured, in our plane-wave PAW DFT code. Each is under its method's name: the screened hybrid HSE06; DD-r²SCAN, which is r²SCAN with a share of 1/ε∞ = 0.417 of unscreened exact exchange; the middle-range hybrid HISS; or plain r²SCAN, whose gap is too narrow. The cell has 144 sites, on r²SCAN's lattice, with one mean-value k-point and smooth cutoffs centred on 510 eV (HSE06 and HISS) and 540 eV (DD-r²SCAN and r²SCAN). Each charge's start came from a search of many sites, shapes and spins in r²SCAN and HSE06, on an earlier build. HSE06 relaxed those starts. To find two states that a downhill path joins, one charge's structure is then given the other charge and relaxed. Each method relaxed both states at those spins, and followed each along the line through the minima, with closed shells kept unpolarised. Lower electronic states were searched for at both minima's structures, and not at the other points. The points take a looser SCF tolerance than the default, which moved a test's energy by under 0.2 meV. Where the carrier leaves its orbital on the defect, the difference of the two curves is extended as a straight line. Levels have Kumagai and Oba's correction (Phys. Rev. B 89, 195205), and count from that method's own band edges. The ions beyond the cell are added, as a second vibration that a point charge displaces, to the relaxation energies, Huang–Rhys factors, light, barriers and cross-sections. Cross-sections follow Alkauskas, Yan and Van de Walle (Phys. Rev. B 90, 075202), on each method's anharmonic curves. All take HSE06's electron–phonon coupling with the bands within 26 meV of the edge, uncorrected for the cell's charge, and a point charge's Sommerfeld factor at HSE06's harmonic mean mass. That analysis is by our own code. There is no spin–orbit coupling, dispersion term, vibrational entropy or narrowing of the gap by vibrations.", "lab_check": {"result": "This kind missed most of the marks that were set before it was compared with measurements. Only its levels passed. The figures are HSE06's, mostly for Si, Ge and GaN, and no gate oxide or silicon nitride was checked.", "levels": "Passed in HSE06 and DD-r²SCAN, and missed in the other two. 55 of 57 were found, and missed by 0.13 eV on average (10% of the gap), and by up to 0.67. DD-r²SCAN's missed by 0.13, HISS's by 0.18 and r²SCAN's by 0.28. Differences within a host missed by 0.14 eV, which is 90% of their mean size, though those over 0.2 eV had the right sign in 93% of pairs. The only three in oxides (Ga₂O₃ and ZnO) were all about 0.4 eV too shallow (34 to 71% of their depth). HSE06's gaps of GaN and AlN are 8% too narrow, and the other hybrids' 5 to 16% too wide. Oxides' gaps may be further off.", "relaxation_energies": "Missed. 20 were too large by 0.17 eV on average (53% of the measured mean), as an offset and not a factor, and the other hybrids' were larger still. In GaN about 0.07 eV of that comes from how the measured ones are defined. Changes within a host were good to 28%, and those over 0.1 eV had the right sign in 96% of pairs. Ten phonon energies were 37% too low, largely as they leave out the ions beyond the cell.", "light": "Missed. All 16 energies were too low, by 0.45 eV on average (17%; DD-r²SCAN's missed by 12% and HISS's by 11%) and by up to 1.3 in ZnO, though changes over 0.2 eV within a host all had the right sign. Ten widths in GaN were within 11% on average, but their order was unreliable.", "cross_sections": "Missed badly. 30 of 44 got a value. The 16 that release under three times their relaxation energy were off by a median factor of 10, and by up to 10⁵. The other 14 were off by a median factor of about 6,000, and by up to 10¹⁰ or more, nearly all too low, as were all 7 at attractive centres.", "barriers": "Missed. The cross-sections' own had a value for only 11, which missed by 0.02 eV on average, or as much as their size. Of the 16 classical barriers on the curves, 8 were under 0.1 eV, and the rest were 0.12 to 2.3 eV. So a high barrier or a small cross-section here doesn't show that the real capture is slow."}, "known_error": "A random sample, of 69 levels of 25 defects, was repeated in HSE06 in a cell about twice as large, at one k-point. In gaps over 2 eV the levels moved by 0.3% of the gap on average, the relaxation energies by 1.5% of their mean and the barriers by 5% of theirs. In narrower gaps those were 1.3%, 7% and 27%, the last mostly in a few cases. Cross-sections typically moved under twofold, but at worst by over 10⁵ (in Ge). By the later, fuller set of those repeats, about one in nine distances between the minima, and one in seven Huang–Rhys factors, moved by 10% or more. Searching 26 crossings in all coordinates changed their barriers by about 20% of their mean, and lowered 5 by over 0.1 eV. In a small cell, VASP's HSE06 repeated 172 sums of the two relaxation energies to 0.3% of their mean in the wider gaps, and to 0.5% in the narrower. In one more it ended in another electronic state, and was 55% higher. A barrier that rests on an extended curve is rough. Searching 61 defects again, with three times the random moves, found a lower state at 7 of their 183 stable charges (4%).", "definitions": "Q is the mass-weighted distance along the straight line from the higher charge's minimum (x = 0) to the lower's (x = 1). A charge's relaxation energy is its energy at the other's structure above its own minimum. Its phonon energy is from the cell's curvature along Q about that minimum, and its Huang–Rhys factor counts the phonons in its relaxation. A barrier on the curves is the least classical energy at which the two states meet, with the carrier at its band's edge. Tunnelling or a crossing off the line can make a real activation energy far lower, and a repulsive centre's field adds to it. Marcus's is (released − λ)²/4λ, for the mean relaxation energy λ, where the two are within twofold. A capture is inverted if it releases more than the final charge's relaxation energy. Light's energies are vertical ones, between the level and that band's edge. They're given where they lie in the gap and both charges keep the carrier on the defect, and don't show that it glows. A width is at half height, for a Gaussian. It takes one vibration along the line for all those in the cell, and so is narrower than they would give wherever soft and stiff ones both take part. A cross-section is for direct capture by many phonons alone, into one final structure, and is the coefficient over √(3kT/m), with the density-of-states mass. It leaves out capture through excited or hydrogen-like states, other vibrations, Auger capture and light, so a real one can be far larger. The carrier is taken to be in its band, though many oxides trap holes by themselves. A host's atom between the sites, with an empty site beside it, has sometimes just swung aside by about 1 Å, with its bonds whole. A small v is a vacancy.", "notes_with_values_in_HSE06_unless_they_name_another_method": ["Some of these results are doubtful; see the notes after them."], "band_gap_eV": {"HSE06": 7.82, "DD-r²SCAN": 10.58, "HISS": 8.97, "r²SCAN": 6.61}, "level_above_valence_band_eV": {"HSE06": 2.22, "DD-r²SCAN": 3.72, "HISS": 2.8, "r²SCAN": 1.36}, "distance_between_the_minima_u½Å": {"HSE06": 2.3, "DD-r²SCAN": 2.36, "HISS": 2.34, "r²SCAN": 2.39}, "longest_move_of_an_atom_Å": {"HSE06": 0.26, "DD-r²SCAN": 0.25, "HISS": 0.26, "r²SCAN": 0.27}, "part_of_each_relaxation_energy_from_ions_beyond_the_cell_eV": 0.33, "states": [{"charge": 2, "net_spin_μB": 0, "structure_in_HSE06": "One C lies 0.40 Å from a 2-fold site of O, with 1 S at 1.62 Å and 2 Si at 1.87 to 1.91 Å. One Si lies between the sites, with 3 O at 1.58 to 1.79 Å and 1 C at 1.87 Å. One S lies between the sites, with 1 C at 1.62 Å, 2 Si at 2.36 to 2.99 Å and 4 O at 2.83 to 3.02 Å. A 4-fold site of Si is empty, 1.30 Å from the C, 1.43 Å from the Si and 1.76 Å from the S. A 2-fold site of O is empty, 2.34 Å from the C, 3.02 Å from the Si and 1.31 Å from the S. The two empty sites are 1.62 Å apart.", "relaxation_energy_eV": {"HSE06": 1.23, "DD-r²SCAN": 1.34, "HISS": 1.32, "r²SCAN": 1.16}, "phonon_energy_meV": {"HSE06": 37, "DD-r²SCAN": 38, "HISS": 38, "r²SCAN": 35}, "Huang_Rhys_factor": {"HSE06": 27.0, "DD-r²SCAN": 29.0, "HISS": 29.0, "r²SCAN": 27.0}}, {"charge": 1, "net_spin_μB": 1, "structure_in_HSE06": "One C lies 0.32 Å from a 2-fold site of O, with 1 S at 1.72 Å and 2 Si at 1.80 to 1.84 Å. One Si lies between the sites, with 3 O at 1.59 to 1.85 Å and 1 C at 1.80 Å. One S lies between the sites, with 1 C at 1.72 Å, 1 Si at 2.20 Å and 1 O at 2.82 Å. A 4-fold site of Si is empty, 1.32 Å from the C, 1.35 Å from the Si and 1.71 Å from the S. A 2-fold site of O is empty, 2.37 Å from the C, 2.95 Å from the Si and 1.14 Å from the S. The two empty sites are 1.62 Å apart.", "relaxation_energy_eV": {"HSE06": 1.2, "DD-r²SCAN": 1.28, "HISS": 1.26, "r²SCAN": 1.15}, "phonon_energy_meV": {"HSE06": 39, "DD-r²SCAN": 39, "HISS": 39, "r²SCAN": 36}, "Huang_Rhys_factor": {"HSE06": 25.0, "DD-r²SCAN": 27.0, "HISS": 26.0, "r²SCAN": 25.0}}], "electron_capture": {"reaction": "C_O–S_O(+2) + e⁻ → C_O–S_O(+1)", "centre": "attractive", "energy_released_eV": {"HSE06": 5.6, "DD-r²SCAN": 6.86, "HISS": 6.18, "r²SCAN": 5.24}, "barrier_on_the_curves_eV": {"HSE06": "over 2.5", "DD-r²SCAN": "over 2.5", "HISS": "over 2.5", "r²SCAN": "over 2.5"}, "Marcus's_barrier_eV": {"HSE06": "over 2.5", "DD-r²SCAN": "over 2.5", "HISS": "over 2.5", "r²SCAN": "over 2.5"}, "emitted_light_eV": {"HSE06": 4.4, "DD-r²SCAN": 5.58, "HISS": 4.91, "r²SCAN": 4.09}, "its_width_at_0_K_eV": {"HSE06": 0.62, "DD-r²SCAN": 0.63, "HISS": 0.63, "r²SCAN": 0.61}, "absorbed_light_that_frees_the_carrier_eV": {"HSE06": 6.83, "DD-r²SCAN": 8.2, "HISS": 7.49, "r²SCAN": 6.4}, "doubts_on_the_cross_section": "In HSE06 the capture releases over three times its relaxation energy, where one vibration gives far too little, and other routes usually take over. An attractive centre often captures much faster through its hydrogen-like states.", "direct_multiphonon_cross_section_at_300_K_cm²": {"HSE06": "under 1e-24", "DD-r²SCAN": "under 1e-24", "HISS": "under 1e-24", "r²SCAN": "under 1e-24"}, "in_HSE06": {"coupling_eV_per_u½Å": 0.062, "coupling_taken_at": "C_O–S_O(+1)", "Sommerfeld_factor_at_300_K": 51.0}}, "hole_capture": {"reaction": "C_O–S_O(+1) + h⁺ → C_O–S_O(+2)", "centre": "repulsive", "energy_released_eV": {"HSE06": 2.22, "DD-r²SCAN": 3.72, "HISS": 2.8, "r²SCAN": 1.36}, "barrier_on_the_curves_eV": {"r²SCAN": 0.01}, "Marcus's_barrier_eV": {"HSE06": 0.21, "DD-r²SCAN": 1.11, "HISS": 0.44, "r²SCAN": 0.01}, "emitted_light_eV": {"HSE06": 0.99, "DD-r²SCAN": 2.38, "HISS": 1.48, "r²SCAN": 0.2}, "its_width_at_0_K_eV": {"HSE06": 0.64, "DD-r²SCAN": 0.67, "HISS": 0.66}, "absorbed_light_that_frees_the_carrier_eV": {"HSE06": 3.42, "DD-r²SCAN": 5.0, "HISS": 4.06, "r²SCAN": 2.52}, "doubts_on_the_cross_section": "A point charge overstates the repulsion of so heavy or weakly screened a carrier.", "direct_multiphonon_cross_section_at_300_K_cm²": {"HSE06": "under 1e-24", "DD-r²SCAN": "under 1e-24", "HISS": "under 1e-24", "r²SCAN": "under 1e-24"}, "in_HSE06": {"coupling_eV_per_u½Å": 0.0063, "coupling_taken_at": "C_O–S_O(+2)", "Sommerfeld_factor_at_300_K": 4.2e-10}}, "agreement_between_methods": {"the_level_lies": {"in the gap's lower half": "HSE06, DD-r²SCAN, HISS and r²SCAN"}, "the_lower_barrier_on_the_curves_is": {"the hole's": "HSE06, DD-r²SCAN, HISS and r²SCAN"}, "the_electron's_capture_is": {"inverted": "HSE06, DD-r²SCAN, HISS and r²SCAN"}, "the_hole's_capture_is": {"inverted": "HSE06, DD-r²SCAN, HISS and r²SCAN"}, "range_of_λ_among_the_hybrids_as_percent_of_its_mean": 7}, "atoms_in_HSE06": {"orbital_that_takes_the_carrier": "By Löwdin's projections at x = 0.5 and one k-point, which can make like atoms differ, it has 48% on C1 (mostly p) and 35% on S1 (mostly p), and 0% on the half of the atoms that is furthest from the defect.", "bonds_and_near_distances_that_change_most_Å_from_+2_to_+1": ["Si2–S1 2.365 → 2.202", "C1–S1 1.616 → 1.717", "C1–Si1 1.868 → 1.799", "Si3–C1 1.906 → 1.839", "O3–Si1 1.793 → 1.850", "Si4–O3 1.783 → 1.756"], "columns": "atom | place at x = 0, in Å from the defect's middle | move to x = 1, in Å | moments at x = 0 and 1, in μB | Bader charges likewise", "nearest_atoms": ["C1 | 0.31 -0.56 0.77 | 0.01 0.08 0.09 | 0.00 0.45 | -1.61 -1.68", "Si1 | -1.55 -0.42 0.76 | 0.08 0.02 -0.01 | 0.00 0.06 | 3.23 3.20", "S1 | 1.26 0.18 -0.30 | -0.11 -0.08 -0.22 | 0.00 0.27 | 0.21 -0.44", "Si2 | 0.97 2.07 -1.70 | 0.00 -0.07 0.07 | 0.00 0.03 | 3.21 3.21", "O1 | -1.91 1.10 0.95 | -0.06 0.00 -0.03 | 0.00 0.01 | -1.66 -1.67", "O2 | -1.96 -1.09 -0.61 | -0.01 0.01 0.01 | 0.00 0.02 | -1.66 -1.67", "O3 | -2.30 -1.42 2.04 | 0.00 0.01 0.01 | 0.00 0.00 | -1.70 -1.70", "Si3 | 1.10 -2.01 1.73 | -0.01 0.08 -0.03 | 0.00 0.06 | 3.27 3.26", "Si4 | -3.97 -1.88 1.66 | 0.02 0.02 0.01 | 0.00 0.00 | 3.33 3.33", "O4 | 2.30 -1.49 -2.69 | 0.05 -0.10 -0.11 | 0.00 0.01 | -1.67 -1.68"]}, "curves_in_HSE06": {"columns": "x | Q in u½Å | the cell's energy in eV above its own minimum, of C_O–S_O(+2) | of C_O–S_O(+1). Brackets mark a point that the curve leaves out, as one charge's electrons are changing their state there or before it, and a dash one that wasn't obtained.", "points": ["-1.79 | -4.11 | 2.606 | 5.417", "-1.31 | -3.00 | 1.399 | 3.866", "-0.84 | -1.94 | 0.593 | 2.619", "-0.40 | -0.92 | 0.135 | 1.605", "0.00 | 0.00 | 0.000 | 0.868", "0.25 | 0.58 | 0.055 | 0.504", "0.50 | 1.15 | 0.222 | 0.230", "0.75 | 1.73 | 0.503 | 0.059", "1.00 | 2.30 | 0.900 | 0.000", "1.39 | 3.19 | 1.737 | 0.147", "1.78 | 4.10 | 2.839 | 0.602", "2.19 | 5.04 | 4.199 | 1.396", "2.63 | 6.04 | (5.822) | 2.589"]}, "host_crystal": {"primitive_cell_Å": ["4.9192 0.0000 0.0000", "-2.4596 4.2602 0.0000", "0.0000 0.0000 5.4160"], "supercell_matrix": [[-2, 1, 0], [-2, -3, 0], [2, 1, 2]], "nearest_image_Å": 13, "means_over_directions_in_r²SCAN": {"optical_permittivity": 2.4, "static_permittivity": 4.5, "mean_longitudinal_optical_phonon_meV": 124}, "masses_of_one_band_and_valley_in_HSE06": {"electron": {"density_of_states": 0.49, "harmonic_mean": 0.49}, "hole": {"density_of_states": 4.2, "harmonic_mean": 3.0}}}, "notes_on_the_results": {"notes_with_values_in_HSE06_unless_they_name_another_method": ["In C_O–S_O(+2), S has left its site.", "The search for starts, in HSE06 or r²SCAN, met a state well under its own lowest C_O–S_O(+2), at this charge or another, in which the host had rearranged further or another defect had formed. That state wasn't taken as a start.", "This C_O–S_O(+1) lies 0.43 eV above the lowest that was found at that charge, and so is metastable. The level between the two charges' lowest states is at 1.79 eV from the valence band's edge.", "In C_O–S_O(+1), S has left its site.", "A level that involves a strongly relaxed state can depend on the cell. "]}, "run_times": ["HSE06 relaxation and search for lower electronic states in our DFT code, 4 runs (144 atoms): 19 to 25 s each on one H100.", "HSE06 in our DFT code: both charges' relaxations, the points of both curves, and the searches for lower electronic states (144 atoms): 139 s on one H100.", "HSE06 relaxation of the perfect supercell, and band edges in the primitive cell, in our DFT code (144 atoms): 15 s on one H200.", "HSE06 electron–phonon couplings with the band edges in our DFT code (144 atoms): 106 s on one H100.", "DD-r²SCAN in our DFT code: both charges' relaxations, the points of both curves, and the searches for lower electronic states (144 atoms): 206 s on one H100.", "DD-r²SCAN relaxation of the perfect supercell, and band edges in the primitive cell, in our DFT code (144 atoms): 14 s on one H200.", "HISS in our DFT code: both charges' relaxations, the points of both curves, and the searches for lower electronic states (144 atoms): 198 s on one H100.", "HISS relaxation of the perfect supercell, and band edges in the primitive cell, in our DFT code (144 atoms): 24 s on one H200.", "r²SCAN in our DFT code: both charges' relaxations, the points of both curves, and the searches for lower electronic states (144 atoms): 722 s on 32 vCPUs (AMD EPYC 9755).", "r²SCAN relaxation of the perfect supercell, and band edges in the primitive cell, in our DFT code (144 atoms): 10 s on 32 vCPUs (AMD EPYC)."]}